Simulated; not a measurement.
{"formula": "LiSrPaSe4", "space_group": "Imma", "property": "orbital make-up of the electronic states", "method": {"name": "r²SCAN+rVV10, with Löwdin's projections of the states", "program": "our DFT code", "known_error": "In our tests on 61 crystals, our DFT code and VASP agreed within 0.05 eV on a centre and 1 point on a share nine times in ten, but another choice of orbitals often changes a share by 10 to 60% of itself, and typically moves a centre by 0.1 eV, or by 0.3 for an early metal's d and 0.7 for a metal's p."}, "notes": ["Our DFT code projects the states on free atoms' orbitals, made orthogonal by Löwdin's method, and our own script averages over energy, so counts and shares are approximate.", "A shell's centre is the mean energy of the middle 80% of its filled states, over all its element's atoms, and its marks are the means around their 10% and 90% points. Its count includes its share of the bonds, so a formally empty shell has one too.", "Energies are from the valence-band top, and states are counted down to −12 eV, or −17 for Pa 6d and Se 4p. A shell may have gaps between its marks, so its centre is a mean and needn't be a level. Weight in a distant band can pull a mark far out, and the centre too.", "In reality the 5f states of Pa are much changed by spin–orbit coupling and by correlation, which are left out, so their figures are only a rough guide.", "The shares of the highest filled and the lowest empty state are means over any states that are degenerate with them. Those within 0.3 eV can differ, since a flatter band nearby can outweigh that state.", "The rest of the states lies in shells that aren't named, such as most elements' outer s, or in no orbital, as between the atoms. Most metals' empty p shells aren't projected on, so their neighbours' counts and shares take in part of that weight.", "The empty d shell of Sr is projected on for the shares, and not for the counts.", "The d shells of Sr and Pa are wide enough to take in part of the neighbours' states, so their weight in the filled states can be too high.", "These states are calculated without spin–orbit coupling, which would split Se 4p.", "The remaining notes are on the crystal's structure and ground state.", "Few compounds of Pa have been made, so a missing competing phase is likelier than usual.", "The gap in r²SCAN+rVV10 is typically 20 to 30% too narrow, by our tests.", "With spin–orbit coupling a gap in r²SCAN+rVV10 is usually too narrow, so it needn't be nearer the real one than the gap without."], "structure": {"cell": {"a": 8.942, "b": 9.488, "c": 9.022}, "sites": [["Li", "4a", 0, 0, 0], ["Sr", "4e", 0, 0.25, 0.6574], ["Pa", "4c", 0.25, 0.25, 0.25], ["Se", "8h", 0, 0.0687, 0.292], ["Se", "8i", 0.1889, 0.25, 0.9598]], "relaxed_in": "r²SCAN+rVV10", "starting_structure": "a calculated one from the Alexandria database"}, "values": {"filled_shells": {"Pa 6d": {"electrons_per_atom": 2.7, "centre_eV": null, "lower_mark_eV": null, "upper_mark_eV": -1.0}, "Pa 5f": {"electrons_per_atom": 1.7, "centre_eV": -1.0, "lower_mark_eV": -2.6, "upper_mark_eV": -0.3}, "Se 4p": {"electrons_per_atom": 4.7, "centre_eV": -1.64, "lower_mark_eV": -3.0, "upper_mark_eV": -0.4}}, "shares_within_0.3_eV_of_the_valence_band_top_percent": {"Se 4p": 82, "Pa 5f": 11, "Sr 4d": 3, "Pa 6d": 2, "the rest": 3}, "shares_within_0.3_eV_of_the_conduction_band_bottom_percent": {"Pa 5f": 95, "Se 4p": 2, "Pa 6d": 1, "Sr 4d": 1, "the rest": 1}, "shares_of_the_highest_filled_state_percent": {"Se 4p": 95, "Pa 5f": 3, "Sr 4d": 2, "the rest": 1}, "shares_of_the_lowest_empty_state_percent": {"Pa 5f": 97, "Sr 4d": 2, "Se 4p": 1}}, "ground_state": {"method": "r²SCAN+rVV10", "program": "our DFT code", "energy_above_hull_meV_per_atom": 44, "magnetic_order": "none"}, "notes_on_the_results": {"notes": ["Part of Pa 6d lies far down, among the s bands, which pull its lower mark down to −11.8 eV, and can pull its centre too, which comes out at −3.69 eV, so neither is given as a value."]}, "run_times": {"this_property": ["Our DFT code, r²SCAN+rVV10 single point with density of states, 2 runs (14 atoms, 4×4×4 k-mesh, 9×9×9 k-mesh for the density of states): 49 to 76 s each on 16 vCPUs (Intel Xeon).", "Of these, the runs added for the analysis of the shells (methods run: r²SCAN+rVV10) used 20 vCPU-minutes.", "Of these, the runs added for the analysis of the band edges (methods run: r²SCAN+rVV10) used 13 vCPU-minutes.", "A calculation may also rest on runs that weren't added for it."]}}